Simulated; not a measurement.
{"formula": "BeI2", "space_group": "I4_1/acd", "property": "relaxed structure and ground state", "method": {"name": "vdW-DF-cx", "program": "VASP 6.6.1", "in_general": "The crystal is relaxed with density functional theory in VASP, a plane-wave PAW code, using vdW-DF-cx, a nonlocal van der Waals functional, with spin. DFT starts from a learned potential's guess (PET-MAD or PET-OMat) where that lies near the starting structure, and from the starting structure too where the guess goes far. A few collinear magnetic orders are tried wherever a moment survives, and the relaxation keeps the starting symmetry unless such an order lowers it. All this is at 0 K, for perfectly ordered crystals, without zero-point energy, spin–orbit coupling or a Hubbard U. VASP gives the energies, forces and stresses, and our own optimiser moves the atoms and the cell, with the stress corrected for the finite cutoff.", "caveats": ["Spin–orbit coupling, which is left out, may narrow this gap. In our tests on 207 iodides, pooled over methods from PBE and r²SCAN to hybrids and G₀W₀, it took 0.2 eV off the gap in the median, and up to 0.5."]}, "values": {"volume_Å3_per_atom": 32.59, "density_g_per_cm3": 4.46, "formation_energy_eV_per_atom": -0.565, "band_gap_eV": 3.88, "least_direct_gap_eV": 3.88, "magnetic_order": "none"}, "structure": {"origin_choice": 2, "cell": {"a": 12.089, "c": 21.411}, "sites": [["Be", "32g", 0.0971, 0.1257, 0.3118], ["I", "16d", 0, 0.25, 0.0076], ["I", "16e", 0.2106, 0, 0.25], ["I", "32g", 0.0253, 0.0173, 0.8759]], "relaxed_in": "vdW-DF-cx", "starting_structure": "a measured one from the Crystallography Open Database", "before_relaxation": {"space_group": "I4_1/acd", "origin_choice": 2, "cell": {"a": 12.19, "c": 21.325}, "sites": [["Be", "32g", 0.094, 0.127, 0.3118], ["I", "16d", 0, 0.25, 0.0073], ["I", "16e", 0.2057, 0, 0.25], ["I", "32g", 0.0277, 0.0202, 0.8757]]}}, "measured": ["Measured at an unlisted temperature: a = 12.190 Å and c = 21.325 Å (Zhurnal Neorganicheskoi Khimii 45, 1619, 2000; COD 1526855). The relaxed volume is 1.2% smaller. In the measured cell, the relaxed fractional coordinates put every atom within 0.06 Å of its measured place."], "notes_on_the_results": {"notes": ["Relaxed BeI₂: space group I4_1/acd, 48 atoms in the primitive cell, 32.59 Å³ per atom, 4.46 g/cm³", "Neighbours: Be has 4 I at 2.41 to 2.44 Å [BeI₄ tetrahedron, angles 103 to 113°]. I1 has 2 Be at 2.42 Å (104° apart). I2 has 2 Be at 2.44 Å (112° apart). I3 has 2 Be at 2.41 and 2.43 Å (104° apart). The shortest Be–Be distance is 3.81 Å.", "Formation energy: −0.565 eV per atom, from hcp Be (space group P6_3/mmc) and solid I₂ (space group Cmce).", "Magnetism: no moments survive from a start with parallel spins.", "Band gap (vdW-DF-cx): 3.88 eV, direct, at Γ. Spin–orbit coupling, which is left out, may narrow this gap. In our tests on 207 iodides, pooled over methods from PBE and r²SCAN to hybrids and G₀W₀, it took 0.2 eV off the gap in the median, and up to 0.5."]}, "run_times": {"this_calculation": ["The learned potential PET-MAD, first guess at the structure, which DFT may not use (48 atoms): 15 s on 4 vCPUs (AMD EPYC).", "VASP, vdW-DF-cx single point, 2 runs (48 atoms): 5.6 min (9 k-points, spin-polarised, light settings) and 5.8 min (16 k-points) on 32 vCPUs (AMD EPYC).", "The learned potential PET-OMat, finite-difference Hessian to precondition DFT's relaxation (48 atoms): 10 s on 4 vCPUs (AMD EPYC).", "VASP, vdW-DF-cx relaxation (48 atoms, 9 k-points, 6 steps): 18 min on 32 vCPUs (Intel Xeon).", "VASP, vdW-DF-cx single point with band energies (48 atoms, 2×2×2 k-mesh, bands at 23 k-points): 16 min on 32 vCPUs (AMD EPYC).", "Together these used 24 vCPU-hours."]}}